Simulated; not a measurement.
{"formula": "Ti4MoC4N", "space_group": "R-3m", "property": "orbital make-up of the electronic states", "method": {"name": "r²SCAN, with Löwdin's projections of the states", "program": "our DFT code", "known_error": "In our tests on 61 crystals, our DFT code and VASP agreed within 0.05 eV on a centre and 1 point on a share nine times in ten, but another choice of orbitals often changes a share by 10 to 60% of itself, and typically moves a centre by 0.1 eV, or by 0.3 for an early metal's d and 0.7 for a metal's p."}, "notes": ["Our DFT code projects the states on free atoms' orbitals, made orthogonal by Löwdin's method, and our own script averages over energy, so counts and shares are approximate.", "A shell's centre is the mean energy of the middle 80% of its filled states, over all its element's atoms, and its marks are the means around their 10% and 90% points. Its count includes its share of the bonds, so a formally empty shell has one too.", "What a shell has below the lowest energy that is counted, as in the 2s bands of N, O and F, is left out, so its count can be short.", "Energies are from the Fermi level, and states are counted down to −12 eV. A shell may have gaps between its marks, so its centre is a mean and needn't be a level. Weight in a distant band can pull a mark far out, and the centre too.", "Densities of states are of both spins, and are converged to about 5%, except beside narrow peaks and in dips. Those at the Fermi level are averaged over about 0.1 eV, so beside a steep edge they take in its tail.", "The rest of the states lies in shells that aren't named, such as most elements' outer s, or in no orbital, as between the atoms. Most metals' empty p shells aren't projected on, so their neighbours' counts and shares take in part of that weight."], "structure": {"cell": {"a": 3.044, "c": 37.429}, "sites": [["Ti", "6c", 0, 0, 0.1999], ["Ti", "6c", 0, 0, 0.4005], ["Mo", "3a", 0, 0, 0], ["C", "6c", 0, 0, 0.1009], ["C", "6c", 0, 0, 0.2995], ["N", "3b", 0, 0, 0.5]], "relaxed_in": "r²SCAN", "starting_structure": "a calculated one, made by putting other elements into a structure from the Materials Project or the Crystallography Open Database and relaxing it with the learned potential PET-OMat"}, "values": {"filled_shells": {"Ti 3d": {"electrons_per_atom": 2.6, "centre_eV": -3.82, "lower_mark_eV": -7.9, "upper_mark_eV": -1.2}, "Mo 4d": {"electrons_per_atom": 4.5, "centre_eV": -4.31, "lower_mark_eV": -7.0, "upper_mark_eV": -0.9}, "C 2p": {"electrons_per_atom": 3.3, "centre_eV": -4.01, "lower_mark_eV": -6.1, "upper_mark_eV": -1.8}, "N 2p": {"electrons_per_atom": 4.2, "centre_eV": -5.08, "lower_mark_eV": -6.5, "upper_mark_eV": -3.0}}, "states_at_the_fermi_level_per_eV_per_atom": 0.34, "mean_states_per_eV_per_atom_in_ranges_from_the_fermi_level": {"−1.5 to 0 eV": 0.21, "−0.3 to 0 eV": 0.32, "0 to 0.3 eV": 0.34, "0 to 1.5 eV": 0.5}, "shares_at_the_fermi_level_percent": {"Ti 3d": 55, "C 2p": 20, "Mo 4d": 19, "N 2p": 3, "the rest": 3}, "states_at_the_fermi_level_per_eV_per_atom_of_its_element": {"Ti 3d": 0.46, "Mo 4d": 0.65, "C 2p": 0.17, "N 2p": 0.093}}, "ground_state": {"method": "r²SCAN", "program": "our DFT code", "energy_above_hull_meV_per_atom": 57, "magnetic_order": "none"}, "notes_on_the_results": {"notes": ["Within 1.5 eV of the Fermi level the density of states, per eV and atom and averaged over about 0.1 eV, is highest (0.74) at +1.40 eV. Within 1.5 eV of the Fermi level it is lowest (0.14) at the lower end of that range."]}, "run_times": {"this_property": ["Our DFT code, r²SCAN single point with density of states (10 atoms, 13×13×13 k-mesh, 25×25×25 k-mesh for the density of states): 49 s on 16 vCPUs (AMD EPYC)."]}}